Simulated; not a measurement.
{"formula": "Bi2Ga4O9", "space_group": "Pbam", "property": "Seebeck coefficient against doping and temperature", "of": {"carriers": "holes"}, "method": {"name": "Boltzmann equation at a constant relaxation time, on r²SCAN's bands with spin–orbit coupling", "program": "The DFT code and BoltzTraP2 26.3.1", "known_error": "In our only tests with gaps over 1 eV in r²SCAN, on three oxides and TiCoSb, whose gaps reach 2.2 eV, it fell short of all 14 measured coefficients, typically by a third. Our checks add no k-points between the lines that a note describes, so a value can occasionally be off by several times what they show, above all where many bands cross near an edge, as in a supercell."}, "notes": ["Each mass is that of one parabolic band with as many holes and the same conductivity or Seebeck coefficient.", "The values without an axis are for grains of all orientations side by side.", "While one sign of carrier conducts, the coefficient depends on how the relaxation time changes with energy, and not on its length. The second set of values has scattering in proportion to the density of states, which in doped crystals missed measurements by more, nearly always falling short, and sometimes had the wrong sign.", "Doping only moves the Fermi level in the static crystal's bands, which is crude at 10²¹ per cm³. Phonon drag and polarons are left out, and whether the crystal can be so doped or so heated isn't calculated.", "The remaining notes are on the crystal's structure and ground state.", "With spin–orbit coupling a gap in r²SCAN is usually too narrow, so it needn't be nearer the real one than the gap without."], "caution": "Some of these results are doubtful; see the notes after them.", "structure": {"cell": {"a": 7.965, "b": 8.311, "c": 5.906}, "sites": [["Bi", "4g", 0.1748, 0.3297, 0], ["Ga", "4e", 0, 0, 0.2582], ["Ga", "4h", 0.1493, 0.6632, 0.5], ["O", "2d", 0, 0.5, 0.5], ["O", "4g", 0.1473, 0.0685, 0], ["O", "4h", 0.1321, 0.0926, 0.5], ["O", "8i", 0.1301, 0.7929, 0.2433]], "relaxed_in": "r²SCAN", "starting_structure": "a measured one from the Crystallography Open Database"}, "values": {"net_doping_per_cm3": [1e+18, 1e+19, 1e+20, 1e+21], "seebeck_coefficient_microvolt_per_K": {"300 K": [784, 586, 388, 195], "600 K": [831, 632, 434, 234], "900 K": [853, 655, 456, 256]}, "seebeck_coefficient_with_scattering_by_density_of_states_microvolt_per_K": {"300 K": [724, 526, 332, 167], "600 K": [818, 619, 421, 227], "900 K": [848, 650, 451, 253]}, "seebeck_coefficient_by_axis_microvolt_per_K": {"a": {"300 K": [792, 594, 396, 201], "600 K": [833, 635, 436, 235], "900 K": [851, 653, 454, 254]}, "b": {"300 K": [778, 579, 382, null], "600 K": [829, 631, 432, 233], "900 K": [853, 654, 456, 256]}, "c": {"300 K": [772, 574, 376, 184], "600 K": [827, 628, 430, 231], "900 K": [866, 668, 470, 272]}}, "conductivity_over_relaxation_time_1e18_per_ohm_m_s": {"300 K": [0.0058, 0.058, 0.58, 5.5], "600 K": [0.0045, 0.045, 0.45, 4.4], "900 K": [0.0037, 0.037, 0.37, 3.5]}, "conductivity_over_relaxation_time_by_axis_1e18_per_ohm_m_s": {"a": {"300 K": [0.0088, 0.088, 0.88, 8.5], "600 K": [0.0071, 0.071, 0.71, 6.9], "900 K": [0.0058, 0.058, 0.58, 5.6]}, "b": {"300 K": [0.0068, 0.068, 0.67, null], "600 K": [0.0051, 0.051, 0.51, 4.9], "900 K": [0.0041, 0.041, 0.41, 3.9]}, "c": {"300 K": [0.0019, 0.019, 0.19, 1.7], "600 K": [0.0014, 0.014, 0.14, 1.3], "900 K": [0.0011, 0.011, 0.11, 1.1]}}, "fermi_level_below_the_valence_band_top_eV": {"300 K": [-0.17, -0.11, -0.05, 0.02], "600 K": [-0.4, -0.28, -0.16, -0.03], "900 K": [-0.64, -0.46, -0.28, -0.09]}, "conductivity_mass_in_electron_masses": {"300 K": [4.8, 4.8, 4.9, 5.1], "600 K": [6.2, 6.2, 6.2, 6.5], "900 K": [7.7, 7.7, 7.7, 8.0]}, "seebeck_mass_in_electron_masses": {"300 K": [9.5, 9.5, 9.5, 9.2], "600 K": [6.8, 6.8, 6.8, 6.4], "900 K": [5.4, 5.4, 5.4, 5.1]}, "highest_power_factor_over_relaxation_time_1e10_W_per_m_K2_s": {"300 K": 21, "600 K": 24, "900 K": 23}, "doping_at_that_power_factor_per_cm3": {"300 K": 1e+21, "600 K": 1e+21, "900 K": 1e+21}, "seebeck_coefficient_at_that_power_factor_microvolt_per_K": {"300 K": 195, "600 K": 234, "900 K": 256}, "gap_of_these_bands_eV": 3.27}, "ground_state": {"method": "r²SCAN", "program": "dft", "energy_above_hull_meV_per_atom": 0, "magnetic_order": "none"}, "notes_on_the_results": {"notes": ["The bands have a gap of 3.27 eV, against a gap of 3.43 eV without spin–orbit coupling.", "Within 0.3 eV of their top, the valence bands have maxima at a point near k = (0, 0.23, 0) (2 valleys), at the zone-boundary point k = (0.5, 0, 0) (one valley, 0.04 eV lower), at the zone-boundary point k = (0, 0.5, 0.5) (one valley, 0.05 eV lower), at the zone-boundary point k = (0.5, 0, 0.5) (one valley, 0.07 eV lower) and further off at other points. Here k is in the reciprocal axes of the conventional cell. Valleys with a barrier of under 15 meV between them count as one. Where two bands cross, the interpolation can make the crossing look like a valley.", "The sums count the calculated bands' states within 1.2 eV of the band edges, with BoltzTraP2's limit on the Fermi function's argument (fd._FD_XMAX) set to 60. For the second set, our script finds the mean squared velocity at each energy in bins of 0.005 meV, on up to eight randomly shifted k-meshes.", "BoltzTraP2 interpolated the bands from 401 k-points that symmetry leaves distinct, and misses further points near the edges by about 1 meV. The crystal's lattice planes lie up to 8.3 Å apart, so each k-point near a band edge was put on a line of 12 across the zone, at right angles to those planes. As a check, the sums were repeated with lines of half as many, and with a Fourier series that is smoother from one line to the next, each time with other random shifts. That changes the given tables of Seebeck coefficients and conductivities by 5% or less, with a coefficient's size taken as at least 86 μV/K and at most 500. Any that it changes by over 5%, or doesn't give, is null, as is an axis's coefficient wherever its conductivity is. So is any mass or power factor that rests on one, or itself changes by over 10%, or whose best doping isn't settled.", "The highest power factor is sought among the dopings of 10¹⁷ to 10²¹ per cm³ that give the coefficient the carriers' own sign, and leave the Fermi level within 0.5 eV of the gap. At 300, 600 and 900 K it is still rising at one of those limits.", "The remaining notes are on the crystal's structure and ground state.", "The ground state's band edges weren't searched for again with spin–orbit coupling, so its gap with that may be too wide.", "Without spin–orbit coupling, a wide gap in r²SCAN of an oxide of Bi is typically within about 10% of the measured edge of absorption."]}, "run_times": {"this_property": ["r²SCAN+SOC single point with band energies, 5 runs (30 atoms, 24 k-points): from 46 s (bands at 30 k-points) to 4.9 min (bands at 129 k-points) on 16 vCPUs, summing to 13 min.", "BoltzTraP2, band interpolation and Boltzmann transport, 3 runs (30 atoms, 23 bands): from 20 s (242 irreducible k-points) to 23 s (401 irreducible k-points) on 4 vCPUs (AMD EPYC), summing to 64 s.", "BoltzTraP2, band interpolation and search for valleys (30 atoms, 23 bands, 150 irreducible k-points): 3 s on 4 vCPUs (Intel Xeon).", "Together these used 3.6 vCPU-hours."]}}